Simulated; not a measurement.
{"formula": "TiMnPt6", "space_group": "P6_3/mmc", "property": "Bader charges", "method": {"name": "r²SCAN, with Bader's analysis of the density", "program": "our DFT code", "known_error": "In our tests on over 100 crystals, our DFT code's and VASP's mean charges of an element differed by 0.01 e in the median, and by about 0.3 e at most, in perchlorates, where our DFT code's match a calculation with all the electrons."}, "notes": ["A Bader charge is not an oxidation state: in a salt it's usually smaller, and in an alloy it also counts how the atoms share the space.", "Our own script averages the atoms' charges, and gives any maximum of the density on a bond between two like atoms of a non-metal or metalloid to those atoms.", "Electrons between the atoms, as in an electride, count as an atom's unless the density has a maximum there.", "The values leave out spin–orbit coupling.", "The remaining notes are on the crystal's structure and ground state.", "r²SCAN can give a metal moments that are too large, or that the real one lacks, and can choose the wrong order."], "structure": {"cell": {"a": 5.53, "c": 9.077}, "sites": [["Ti", "2a", 0, 0, 0], ["Mn", "2c", "1/3", "2/3", 0.25], ["Pt", "6g", 0.5, 0, 0], ["Pt", "6h", 0.8322, 0.6644, 0.25]], "relaxed_in": "r²SCAN", "starting_structure": "a calculated one, made by putting other elements into a structure from the Materials Project or the Crystallography Open Database and relaxing it with the learned potential PET-OMat"}, "values": {"mean_charges_e": {"Ti": 1.69, "Mn": 1.13, "Pt": -0.47}, "mean_basin_volumes_Å3": {"Ti": 8.8, "Mn": 9.5, "Pt": 17.0}}, "ground_state": {"method": "r²SCAN", "program": "our DFT code", "energy_above_hull_meV_per_atom": 43, "magnetic_order": "antiferromagnetic"}, "notes_on_the_results": {"notes": ["The remaining notes are on the crystal's structure and ground state.", "The crystal lies 43 meV per atom above another structure of this formula, one from Alexandria in space group P4/mmm."]}, "run_times": {"this_property": ["Our DFT code, r²SCAN single point with Bader charges (32 atoms, 180 k-points, spin-polarised): 4.3 min on 16 vCPUs (Intel Xeon)."]}}